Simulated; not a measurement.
{"material": "amorphous Ti₀.₉Sm₀.₁O₁.₁₉N₀.₅₁ on monolayer MoS₂", "family": "amorphous insulators on monolayer channels", "design": {"channel": "MoS2", "host": "Ti", "guest": "Sm", "share": 0.1, "nitrogen": 0.3}, "what": "one periodic stack of amorphous Ti₀.₉Sm₀.₁O₁.₁₉N₀.₅₁ and monolayer MoS₂, with two interfaces", "formula": "Mo12Sm4Ti37H8N22O51S24", "method": "A stack is periodic, with one perfect trigonal prismatic sheet of 12 formula units between the two faces of a film of the insulator. The film was melted and quenched alone by the learned potential PET-MAD, with every mass set to 25 u, and four hydrogens on each face, which extra anions balance (two H₂O in an oxide). Restraints kept it within 21 Å, the anions apart, and each hydrogen on an anion near its face. That potential, with D3's dispersion, laid the sheet on the film and set the stack's height. Then r²SCAN+rVV10 relaxed its atoms for up to about eight steps at Γ, and r²SCAN at one other k-point lined up the sheet and the film's middle by the potentials at their atoms. The insulator's edges are medians over 6 cells of the glass alone, which PET-MAD quenched and r²SCAN relaxed. They are from PBE0 with 1/ε∞ of exact exchange, in one snapshot of PET-MAD's zero-point and 300 K vibrations. The sheet is cut from the 2H crystal, as r²SCAN+rVV10 relaxes that. Its edges are the free sheet's in HSE06, each moved as spin–orbit coupling moves r²SCAN's. The code is our DFT code, but for the crystal, the spin–orbit shifts and the glass's ε∞, which are VASP's.", "check_against_measurements": {"summary": "This method failed its check, against 20 barriers for holes by photoemission on MoS₂ and WS₂ of one or more layers. A change of insulator was 1.31 eV off (root mean square), where 0.5 was allowed and predicting no change gives 1.28. The values were 1.0 eV off, and the worst, one each of TiO₂ and ZnO, 2.5 eV. Three changes of channel on silica were 0.95 eV off, against 0.57. Six conduction edges by internal photoemission were from 0.4 eV too low to 1.4 eV too high. These figures are from before hydrogen was tethered to the anions in the melt. The channel's gap, which the barrier for electrons subtracts, is unchecked, as are the density, the permittivity and the bonds.", "properties": {}}, "known_limit": "Where our DFT code holds a lanthanide's 4f shell in the core, it uses pslibrary's PAW files with an added f projector. That projector was set by agreement with VASP, so a repeat in VASP isn't wholly independent.", "caveats": ["The barriers rest on the dipoles of the film's faces, which the potential and the assumed amount of hydrogen set, and the standard errors leave that out. The potential feels no long-range field, and nothing keeps a film unpolarised. So a stack's barriers are for the film's middle, between faces whose own can differ by 2 eV. An insulator that is grown on a sheet may meet it quite differently, and its screening of the sheet's gap isn't included.", "A stack has a gap if r²SCAN gives it over 0.3 eV at its one k-point. The others are averaged in, and the mean is unsound if they are the majority.", "The learned potential treated Sm as Y. DFT has Sm with its 4f shell in the core, so the edges leave out any 4f levels.", "By our own rule, a cell is partly crystallised if its cations' strongest Bragg peak is over half a perfect crystal's. Glassy ones have 0.15 to 0.4 of it, and some lie between.", "The hybrid's gaps of these glasses can miss those of real films by about 2 eV either way. Silica's is 9.9 eV against a measured 8.9 (Afanas'ev and Stesmans, 2000).", "The quick quench leaves defects in some films, such as molecules of water, or silicon with under four anions."], "against_photoemission": "This very pair wasn't compared. In the check's TiO₂ on monolayer MoS₂, the barrier for holes is within 0.1 eV of one group's measured value. In the check's TiO₂ on multilayer MoS₂, the barrier for holes is 2.49 eV above one group's measured value. Those two groups' measurements conflict by about 2.5 eV, once the calculated change with thickness is allowed for. Nitrogen moves the valence edge, and this design may miss by another amount.", "this_stack": {"electron_barrier_ev": 0.337, "hole_barrier_ev": 0.818, "r2scan_gap_at_one_k_point_ev": 1.075}, "mean_of_all_stacks": {"electron_barrier_ev": 0.571, "hole_barrier_ev": 0.584, "percent_with_a_gap": 93.75}, "partly_crystallised": false, "strongest_bragg_peak_of_the_cations": 0.415, "closest_pair_across_without_hydrogen": {"atoms": "S–O", "angstrom": 3.1}, "hydrogens_on_no_anion": 0, "oxygens_with_two_or_more_hydrogens": 1, "quench_ps": 13.8, "structure_from_learned_potential": {"lattice_angstrom": [[11.0, 0.0, 0.0], [-5.5, 9.526, 0.0], [0.0, 0.0, 24.803]], "sites_fractional": [["Mo", 0.1917, 0.6748, 0.0676], ["S", 0.8547, 0.3408, 0.0058], ["S", 0.8566, 0.3414, 0.1312], ["Mo", 0.3574, 0.0086, 0.0683], ["S", 0.0231, 0.6745, 0.0054], ["S", 0.0268, 0.6771, 0.1297], ["Mo", 0.1908, 0.1757, 0.0678], ["S", 0.8559, 0.8411, 0.0056], ["S", 0.856, 0.8399, 0.1296], ["Mo", 0.3574, 0.5078, 0.0677], ["S", 0.023, 0.1748, 0.0053], ["S", 0.024, 0.1763, 0.1304], ["Mo", 0.523, 0.8404, 0.0685], ["S", 0.1902, 0.5076, 0.0049], ["S", 0.1911, 0.5079, 0.1301], ["Mo", 0.5225, 0.3404, 0.0683], ["S", 0.1916, 0.0093, 0.0052], ["S", 0.191, 0.0103, 0.1304], ["Mo", 0.6875, 0.6729, 0.0681], ["S", 0.3574, 0.3413, 0.0052], ["S", 0.3563, 0.3419, 0.1308], ["Mo", 0.8561, 0.0083, 0.0681], ["S", 0.5232, 0.6749, 0.0053], ["S", 0.5221, 0.6737, 0.1311], ["Mo", 0.6887, 0.1742, 0.0688], ["S", 0.3581, 0.8423, 0.0054], ["S", 0.3567, 0.8413, 0.1309], ["Mo", 0.8558, 0.5078, 0.0685], ["S", 0.5235, 0.1745, 0.0058], ["S", 0.5226, 0.1746, 0.1313], ["Mo", 0.0249, 0.8427, 0.0676], ["S", 0.6895, 0.5071, 0.0063], ["S", 0.6878, 0.5074, 0.1309], ["Mo", 0.0232, 0.3417, 0.0678], ["S", 0.6891, 0.008, 0.006], ["S", 0.6895, 0.0074, 0.1313], ["Sm", 0.5688, 0.5169, 0.6317], ["Ti", 0.0709, 0.6818, 0.2688], ["O", 0.8798, 0.599, 0.2356], ["Ti", 0.0458, 0.3472, 0.5566], ["O", 0.9458, 0.4212, 0.3783], ["O", 0.9824, 0.9865, 0.2356], ["O", 0.5025, 0.641, 0.572], ["O", 0.9455, 0.7517, 0.4236], ["O", 0.0331, 0.2481, 0.4099], ["N", 0.2664, 0.1809, 0.4135], ["N", 0.7006, 0.9877, 0.4995], ["Ti", 0.0265, 0.1362, 0.6728], ["O", 0.4161, 0.6639, 0.4691], ["N", 0.1233, 0.7859, 0.7069], ["Ti", 0.7579, 0.5789, 0.2973], ["O", 0.1965, 0.7065, 0.3294], ["O", 0.1533, 0.8656, 0.2451], ["Ti", 0.3843, 0.0929, 0.4195], ["N", 0.2974, 0.1705, 0.2976], ["O", 0.1207, 0.5578, 0.2466], ["Ti", 0.1503, 0.1836, 0.4653], ["Ti", 0.287, 0.1205, 0.5847], ["N", 0.6015, 0.7963, 0.6631], ["Ti", 0.8412, 0.456, 0.5272], ["O", 0.9701, 0.1704, 0.5152], ["O", 0.318, 0.3905, 0.7976], ["Ti", 0.6808, 0.575, 0.4364], ["O", 0.1968, 0.1594, 0.6417], ["N", 0.5433, 0.1908, 0.3703], ["O", 0.2221, 0.4539, 0.5783], ["O", 0.1212, 0.3442, 0.3068], ["O", 0.9604, 0.4354, 0.5961], ["N", 0.9511, 0.1997, 0.6147], ["Ti", 0.8206, 0.0382, 0.5658], ["O", 0.6452, 0.6374, 0.2628], ["Ti", 0.8478, 0.0964, 0.4497], ["Ti", 0.4003, 0.5158, 0.4138], ["O", 0.9486, 0.6395, 0.3281], ["Ti", 0.9512, 0.2735, 0.3449], ["Ti", 0.6148, 0.8116, 0.443], ["N", 0.6269, 0.5278, 0.8804], ["O", 0.4667, 0.1259, 0.5849], ["N", 0.0683, 0.2971, 0.7102], ["O", 0.7345, 0.7397, 0.4767], ["O", 0.7921, 0.1721, 0.312], ["O", 0.0277, 0.0707, 0.3315], ["Ti", 0.2162, 0.2418, 0.3434], ["Ti", 0.4839, 0.7915, 0.5993], ["N", 0.6105, 0.9006, 0.2993], ["O", 0.5847, 0.3157, 0.7759], ["O", 0.0231, 0.5229, 0.6884], ["O", 0.7306, 0.4612, 0.5916], ["O", 0.8236, 0.0242, 0.6997], ["Ti", 0.3499, 0.7976, 0.4582], ["Ti", 0.2046, 0.6694, 0.6984], ["Ti", 0.2544, 0.4292, 0.7408], ["N", 0.3264, 0.0938, 0.7268], ["Sm", 0.5492, 0.4811, 0.7987], ["O", 0.7638, 0.1851, 0.4164], ["Ti", 0.7353, 0.3493, 0.4003], ["O", 0.8059, 0.7725, 0.3334], ["Ti", 0.5897, 0.7208, 0.3116], ["O", 0.9801, 0.416, 0.4959], ["O", 0.3247, 0.7306, 0.6397], ["Ti", 0.6402, 0.2693, 0.6128], ["N", 0.502, 0.8955, 0.4134], ["Ti", 0.5169, 0.189, 0.724], ["O", 0.4009, 0.6226, 0.2872], ["Ti", 0.0891, 0.7383, 0.3877], ["O", 0.4283, 0.5075, 0.7003], ["O", 0.1922, 0.9408, 0.6099], ["O", 0.5006, 0.4735, 0.4667], ["O", 0.1515, 0.6464, 0.4402], ["Ti", 0.372, 0.4768, 0.5335], ["O", 0.1036, 0.9024, 0.3494], ["N", 0.2215, 0.3915, 0.4772], ["Ti", 0.1066, 0.4519, 0.438], ["O", 0.9981, 0.9549, 0.7033], ["O", 0.9824, 0.0063, 0.4474], ["O", 0.8687, 0.9111, 0.5756], ["Ti", 0.5691, 0.0531, 0.5294], ["N", 0.7346, 0.2331, 0.6713], ["Ti", 0.9358, 0.3329, 0.6647], ["O", 0.5387, 0.3135, 0.6626], ["Ti", 0.5098, 0.3162, 0.3255], ["N", 0.5291, 0.9998, 0.7272], ["O", 0.1829, 0.0871, 0.5222], ["N", 0.7439, 0.4451, 0.4642], ["N", 0.5728, 0.6614, 0.3889], ["Sm", 0.9624, 0.8471, 0.5094], ["Ti", 0.1789, 0.9818, 0.6866], ["Ti", 0.6643, 0.027, 0.6779], ["O", 0.4125, 0.8583, 0.5304], ["O", 0.4047, 0.3556, 0.5687], ["Ti", 0.9311, 0.9058, 0.3765], ["O", 0.2551, 0.8971, 0.4256], ["O", 0.6254, 0.3901, 0.2707], ["O", 0.3987, 0.4039, 0.3523], ["Ti", 0.6474, 0.0206, 0.3606], ["N", 0.6556, 0.722, 0.756], ["O", 0.7877, 0.679, 0.6628], ["O", 0.4772, 0.1134, 0.4797], ["Ti", 0.4949, 0.6979, 0.723], ["Ti", 0.7795, 0.8238, 0.7006], ["Sm", 0.9512, 0.6432, 0.6318], ["O", 0.7209, 0.2452, 0.5447], ["O", 0.2448, 0.5203, 0.382], ["O", 0.9504, 0.6533, 0.5422], ["Ti", 0.1381, 0.9973, 0.2851], ["N", 0.7649, 0.9528, 0.3947], ["N", 0.6258, 0.9932, 0.5991], ["Ti", 0.227, 0.5556, 0.3052], ["N", 0.2959, 0.6214, 0.7497], ["N", 0.6797, 0.4749, 0.3664], ["H", 0.6199, 0.9392, 0.2612], ["H", 0.9357, 0.9228, 0.2052], ["H", 0.8375, 0.5391, 0.2047], ["H", 0.9179, 0.0094, 0.2531], ["H", 0.6493, 0.6133, 0.9029], ["H", 0.6724, 0.4786, 0.899], ["H", 0.063, 0.7587, 0.7411], ["H", 0.4479, 0.9404, 0.7524]]}, "structure_after_r2scan": {"lattice_angstrom": [[11.0, 0.0, 0.0], [-5.5, 9.526, 0.0], [0.0, 0.0, 24.803]], "sites_fractional": [["Mo", 0.2276, 0.6605, 0.0614], ["S", 0.8935, 0.3273, 0.9984], ["S", 0.8943, 0.3278, 0.1246], ["Mo", 0.3936, 0.9937, 0.0614], ["S", 0.0609, 0.6604, 0.9983], ["S", 0.0614, 0.6614, 0.124], ["Mo", 0.227, 0.1609, 0.0608], ["S", 0.8933, 0.8271, 0.998], ["S", 0.893, 0.826, 0.1232], ["Mo", 0.3939, 0.494, 0.061], ["S", 0.06, 0.1609, 0.998], ["S", 0.0611, 0.162, 0.1237], ["Mo", 0.5603, 0.827, 0.0616], ["S", 0.2272, 0.4943, 0.9981], ["S", 0.2277, 0.4938, 0.1243], ["Mo", 0.559, 0.3258, 0.0611], ["S", 0.2274, 0.9938, 0.9981], ["S", 0.2269, 0.9947, 0.124], ["Mo", 0.7256, 0.6598, 0.0608], ["S", 0.3938, 0.3273, 0.9978], ["S", 0.393, 0.3269, 0.1241], ["Mo", 0.8938, 0.9944, 0.0611], ["S", 0.56, 0.661, 0.998], ["S", 0.5598, 0.6599, 0.1243], ["Mo", 0.7271, 0.161, 0.0616], ["S", 0.394, 0.8272, 0.9985], ["S", 0.3938, 0.8271, 0.1247], ["Mo", 0.8941, 0.4939, 0.0613], ["S", 0.5601, 0.1597, 0.9984], ["S", 0.5598, 0.1602, 0.1245], ["Mo", 0.0609, 0.8273, 0.061], ["S", 0.7264, 0.4924, 0.9984], ["S", 0.7252, 0.4926, 0.1233], ["Mo", 0.0606, 0.3279, 0.0611], ["S", 0.7268, 0.9943, 0.9986], ["S", 0.7275, 0.9941, 0.1246], ["Sm", 0.553, 0.5351, 0.6373], ["Ti", 0.0624, 0.6842, 0.2694], ["O", 0.8752, 0.611, 0.2346], ["Ti", 0.0275, 0.3464, 0.5608], ["O", 0.9366, 0.4258, 0.3811], ["O", 0.9727, 0.9784, 0.2335], ["O", 0.4808, 0.6411, 0.5707], ["O", 0.9316, 0.7517, 0.4237], ["O", 0.0223, 0.2495, 0.4117], ["N", 0.2545, 0.1817, 0.416], ["N", 0.6883, 0.9908, 0.5019], ["Ti", 0.0157, 0.1399, 0.676], ["O", 0.4059, 0.6702, 0.4684], ["N", 0.1062, 0.7878, 0.7126], ["Ti", 0.7485, 0.579, 0.2974], ["O", 0.1851, 0.7062, 0.332], ["O", 0.1473, 0.8689, 0.2479], ["Ti", 0.3732, 0.0946, 0.4218], ["N", 0.2873, 0.1726, 0.2997], ["O", 0.1173, 0.5638, 0.247], ["Ti", 0.1372, 0.1863, 0.4669], ["Ti", 0.2731, 0.1263, 0.5877], ["N", 0.5921, 0.7899, 0.6619], ["Ti", 0.8264, 0.4552, 0.5301], ["O", 0.9564, 0.17, 0.5184], ["O", 0.3002, 0.4002, 0.8051], ["Ti", 0.6707, 0.5774, 0.4391], ["O", 0.1874, 0.1638, 0.6459], ["N", 0.5315, 0.195, 0.3726], ["O", 0.2045, 0.4486, 0.5812], ["O", 0.11, 0.3466, 0.309], ["O", 0.9414, 0.4325, 0.6005], ["N", 0.9324, 0.1993, 0.6185], ["Ti", 0.8073, 0.0375, 0.5691], ["O", 0.6335, 0.636, 0.2647], ["Ti", 0.8354, 0.0976, 0.4521], ["Ti", 0.3892, 0.5171, 0.4148], ["O", 0.9383, 0.6401, 0.3285], ["Ti", 0.9389, 0.2771, 0.3473], ["Ti", 0.6029, 0.8113, 0.4443], ["N", 0.6565, 0.5944, 0.8766], ["O", 0.4486, 0.1314, 0.5888], ["N", 0.0554, 0.3011, 0.7126], ["O", 0.7233, 0.7443, 0.4778], ["O", 0.7778, 0.1812, 0.315], ["O", 0.02, 0.0712, 0.3319], ["Ti", 0.2057, 0.2448, 0.3452], ["Ti", 0.4685, 0.7901, 0.6021], ["N", 0.6057, 0.9064, 0.3005], ["O", 0.5694, 0.3259, 0.7798], ["O", 0.0084, 0.5213, 0.6918], ["O", 0.7144, 0.4645, 0.5931], ["O", 0.8104, 0.0273, 0.7012], ["Ti", 0.3387, 0.8008, 0.4605], ["Ti", 0.1899, 0.6727, 0.7027], ["Ti", 0.2426, 0.4414, 0.7471], ["N", 0.3348, 0.0836, 0.7213], ["Sm", 0.5379, 0.5038, 0.8004], ["O", 0.7532, 0.188, 0.4185], ["Ti", 0.7239, 0.3528, 0.4018], ["O", 0.7954, 0.7761, 0.3339], ["Ti", 0.5873, 0.728, 0.3135], ["O", 0.9663, 0.4151, 0.499], ["O", 0.3121, 0.7276, 0.6442], ["Ti", 0.6222, 0.2743, 0.6149], ["N", 0.4901, 0.9021, 0.4149], ["Ti", 0.5219, 0.2121, 0.725], ["O", 0.3946, 0.6287, 0.2912], ["Ti", 0.0788, 0.7388, 0.3889], ["O", 0.4142, 0.5173, 0.7096], ["O", 0.1672, 0.937, 0.6116], ["O", 0.4895, 0.4771, 0.4688], ["O", 0.1398, 0.6481, 0.4426], ["Ti", 0.3542, 0.4721, 0.535], ["O", 0.0942, 0.9036, 0.3517], ["N", 0.2108, 0.3937, 0.4776], ["Ti", 0.0935, 0.4541, 0.4401], ["O", 0.9917, 0.9643, 0.7074], ["O", 0.9693, 0.0095, 0.448], ["O", 0.8542, 0.9095, 0.5793], ["Ti", 0.558, 0.0529, 0.5312], ["N", 0.7052, 0.2261, 0.6769], ["Ti", 0.9181, 0.3315, 0.6701], ["O", 0.529, 0.3268, 0.667], ["Ti", 0.499, 0.3178, 0.3269], ["N", 0.5073, 0.936, 0.7298], ["O", 0.1703, 0.0909, 0.5244], ["N", 0.732, 0.4465, 0.4658], ["N", 0.5625, 0.6636, 0.3909], ["Sm", 0.9634, 0.8547, 0.513], ["Ti", 0.1688, 0.9809, 0.6879], ["Ti", 0.6491, 0.0226, 0.6788], ["O", 0.399, 0.8594, 0.5329], ["O", 0.3853, 0.351, 0.5711], ["Ti", 0.9222, 0.9052, 0.3785], ["O", 0.2414, 0.8978, 0.4285], ["O", 0.621, 0.3903, 0.2731], ["O", 0.3876, 0.4055, 0.3536], ["Ti", 0.6359, 0.0235, 0.363], ["N", 0.6419, 0.7478, 0.7605], ["O", 0.7739, 0.6771, 0.6731], ["O", 0.4633, 0.1149, 0.4828], ["Ti", 0.4833, 0.7342, 0.7271], ["Ti", 0.7667, 0.8293, 0.7049], ["Sm", 0.9399, 0.6487, 0.6355], ["O", 0.7031, 0.2455, 0.5485], ["O", 0.2326, 0.5213, 0.3843], ["O", 0.9374, 0.6488, 0.5432], ["Ti", 0.127, 0.9988, 0.2872], ["N", 0.7516, 0.9549, 0.3963], ["N", 0.6121, 0.9936, 0.6009], ["Ti", 0.219, 0.5585, 0.3069], ["N", 0.2775, 0.6308, 0.7553], ["N", 0.6701, 0.4795, 0.3682], ["H", 0.6089, 0.9491, 0.2637], ["H", 0.9357, 0.9086, 0.2046], ["H", 0.8337, 0.5556, 0.2024], ["H", 0.9001, 0.9963, 0.2467], ["H", 0.6971, 0.6964, 0.8876], ["H", 0.7056, 0.5566, 0.9001], ["H", 0.0521, 0.7706, 0.748], ["H", 0.4186, 0.9365, 0.742]]}, "definitions": "The barrier for holes is the channel's valence edge less the insulator's, and that for electrons is the insulator's conduction edge less the channel's. By our own rule, the glass's valence edge passes over one filled level for every 20 anions, which in oxides usually puts it 0.2 to 0.7 eV under the highest, and with nitrogen can put it further. Its conduction edge passes over up to as many empty levels that are spread over fewer than ten atoms.", "run_times": ["r²SCAN and HSE06 on the channel in our DFT code, 2 runs (3 to 12 atoms): 8 to 30 s each on 16 vCPUs (AMD EPYC, Intel Xeon).", "melt, quench and vibrations of the glass with PET-MAD, 6 runs (105 atoms): 2,198 to 2,518 s each on 4 vCPUs (AMD EPYC).", "r²SCAN relaxation of the glass in our DFT code, 6 runs (105 atoms): 183 to 1,029 s each on 16 vCPUs (AMD EPYC, Intel Xeon).", "levels of the glass in our DFT code, once with HSE06 and twice with dielectric-dependent PBE0, 6 runs (105 atoms): 328 to 604 s each on 16 vCPUs (AMD EPYC, Intel Xeon).", "melt and quench of the film with PET-MAD, 16 runs (122 atoms): 1,576 to 4,232 s each on 4 vCPUs (AMD EPYC).", "relaxation of the sheet on the film with PET-MAD and D3, 16 runs (158 atoms): 434 to 843 s each on 4 vCPUs (AMD EPYC).", "r²SCAN+rVV10 relaxation of the stack in our DFT code, 16 runs (158 atoms): 72 to 212 s each on 16 vCPUs (AMD EPYC, Intel Xeon)."]}